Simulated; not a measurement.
{"material": "amorphous SiO₂/largely crystalline HfO₂ with an oxide layer of 75% Rb and 25% Ga", "family": "dipole layers between amorphous silica and largely crystalline hafnia", "design": {"dopant": "Ga", "codopant": "Rb", "share": 75}, "added_cations_1e14_per_cm2": {"Ga": 1.81, "Rb": 5.44}, "method": "Learned potentials made this structure. NEP89 quenched the two films, and PET-MAD relaxed them, and then, with every mass set to 25 u, melted the middle of the stack at 5000 K, held it at 3200 K for 4.5 ps, cooled it to 1400 K in 9 ps and then to 100 K, and relaxed it. r²SCAN at 500 eV (PAW, Γ point, dipole correction) then relaxed it for up to 12 steps, towards 0.12 eV/Å. Atoms tagged 0 stayed where the potentials put them, and those tagged 2 moved as one body. The undoped stacks' and crystalline oxides' values were calculated beforehand in the DFT code, with the same PAW files. A threshold shift is the vacuum step of a blank, which is the same stack with a layer of HfO₂, less this stack's.", "check_against_measurements": "This method missed its check: for six elements, differences between mean shifts were 0.32 V off, where 0.25 was allowed and predicting no change gives 0.44. That supports a large change's direction, and not its size. The other quantities are unchecked. No measured shift was compared for Ga. No measured shift was compared for Rb.", "limits": "There is no silicon channel, gate metal or fixed charge, and the layer was put at the interface by hand. The potentials have no explicit long-range electrostatics. PET-MAD's energies favour large dipoles more than r²SCAN's do, so it probably exaggerates differences between layers. The slab's free faces can set its gap. The melt's height is fixed by an assumed volume for each oxide, which the added thickness mostly repeats.", "note": "This is one small glass. Its step scatters from glass to glass by 0.6 to 1.2 V, depending on the layer, so only the mean of many is a prediction. A state's shares are as the DFT code divides it among the atoms, and another division would give other shares.", "zero_of_the_shifts": "The blank only adds HfO₂ to HfO₂, which should shift nothing, yet its vacuum step lies 0.26 ± 0.05 V from that of the stack with no layer, for an unknown cause. So the zero of these shifts is unsure by about that much, and those from the blank were mostly more negative than the measured ones.", "threshold_shift_of_all_cells_V": {"mean": -1.394, "standard_error": 0.114, "cells": 125, "mean_from_the_stack_with_no_layer": -1.127}, "r2SCAN": {"vacuum_step_hafnia_less_silica_eV": 1.185, "slab_gap_eV": 2.797, "highest_filled_state_shares": {"O": 0.94, "Si": 0.0, "Hf": 0.03, "Rb": 0.02, "Ga": 0.01}, "lowest_empty_state_shares": {"O": 0.66, "Si": 0.3, "Hf": 0.0, "Rb": 0.04, "Ga": 0.0}, "threshold_shift_V": -3.007, "largest_force_left_eV_per_angstrom": 0.092, "dopants": {"Ga": {"effective_coordination_number": 3.99, "oxygen_bond_angstrom": 1.865, "share_of_its_oxygens_on_Si": 0.25, "share_of_its_oxygens_on_Hf": 0.75}, "Rb": {"effective_coordination_number": 5.4, "oxygen_bond_angstrom": 2.952, "share_of_its_oxygens_on_Si": 0.63, "share_of_its_oxygens_on_Hf": 0.37}}, "Si_O_Si_bridges": 46, "oxygens_on_one_Si": 4, "O_O_bonds": 0}, "structure_from_the_learned_potentials": {"cell_angstrom": [10.5, 10.5, 29.0], "elements": "O O Si O O O O O O Si Si Si Si O O Si O Si O O O Si Si O O Si O O Si O O O O Si O Si Si O O Si O O O O O O O O Si O O O Si O O O O Si Si Si Si O Si Si O O O O O Si O O Hf O O Hf O Hf Hf O O O Hf Hf O O Hf O Hf O Hf O O O Hf O Hf O O O O O Hf O O O O O O O O O O O O O O O O Hf O O Hf Hf O O O Hf O O Hf Hf O O O Hf O O Hf Hf O Hf Hf Hf Rb Rb Ga Rb O Rb Ga O Rb O O Rb O O", "tags": "11001001010010001110111011101010100111100110100101100101011000010011101021212121212121112222221211111221222211121111211111121122221122221221212211111111111111", "positions_angstrom": [[0.792, 2.769, 13.21], [4.299, 8.393, 9.857], [0.344, 5.976, 6.183], [9.718, 9.804, 5.372], [4.854, 5.126, 10.328], [4.152, 6.838, 7.87], [7.251, 0.693, 5.256], [9.405, 2.405, 9.734], [0.529, 8.757, 7.49], [9.191, 8.691, 11.314], [0.458, 9.596, 8.862], [3.5, 6.407, 6.443], [5.24, 5.586, 11.908], [6.832, 5.11, 6.733], [0.654, 3.058, 7.915], [5.507, 4.121, 6.601], [6.932, 0.046, 9.692], [0.846, 9.358, 13.472], [7.861, 5.689, 9.104], [6.113, 8.684, 7.876], [1.315, 2.15, 10.595], [5.361, 3.716, 9.693], [8.004, 5.882, 10.725], [4.323, 5.068, 5.986], [1.158, 0.165, 12.534], [3.161, 9.369, 10.478], [5.406, 4.415, 12.91], [5.189, 3.599, 8.109], [0.409, 2.08, 9.249], [5.562, 2.706, 5.729], [6.679, 6.349, 11.526], [8.28, 10.356, 7.459], [7.854, 9.53, 11.824], [6.818, 10.139, 8.142], [4.544, 0.043, 5.34], [1.524, 1.771, 12.265], [4.218, 1.352, 11.257], [9.033, 7.11, 10.974], [1.958, 8.123, 13.606], [5.759, 1.071, 5.893], [3.595, 9.379, 7.49], [4.016, 6.663, 12.359], [4.412, 2.661, 10.393], [9.48, 6.137, 7.113], [3.183, 1.701, 12.442], [8.721, 3.647, 7.463], [3.735, 7.748, 5.481], [1.718, 9.021, 9.813], [0.486, 8.895, 5.856], [9.722, 9.364, 9.921], [8.648, 4.458, 11.299], [1.92, 6.02, 6.661], [4.563, 8.34, 8.294], [7.974, 1.684, 11.69], [1.916, 9.595, 5.411], [6.884, 3.251, 9.938], [0.292, 7.362, 5.287], [3.551, 8.022, 13.158], [7.083, 0.362, 11.261], [8.717, 0.44, 5.988], [3.476, 9.358, 5.862], [0.119, 4.393, 5.704], [10.071, 3.192, 6.698], [8.261, 2.976, 10.708], [9.642, 1.796, 5.986], [0.574, 0.648, 8.486], [3.483, 9.209, 12.044], [3.536, 0.383, 10.149], [5.598, 0.677, 11.861], [8.234, 5.179, 7.6], [0.424, 9.849, 14.952], [5.866, 0.78, 7.489], [6.614, 5.857, 22.217], [4.662, 2.903, 17.952], [4.865, 6.971, 21.926], [6.611, 6.806, 18.346], [6.613, 4.484, 23.69], [4.838, 4.24, 19.626], [1.366, 3.194, 23.318], [4.814, 8.187, 17.819], [3.116, 4.485, 23.688], [1.273, 5.638, 18.102], [8.365, 8.444, 23.313], [3.084, 1.681, 18.573], [1.368, 9.699, 21.731], [6.55, 3.106, 19.663], [8.355, 4.086, 19.605], [10.066, 7.368, 16.325], [3.114, 5.857, 22.215], [3.114, 9.734, 23.689], [10.115, 0.611, 22.213], [10.115, 4.487, 23.69], [3.115, 2.044, 23.744], [6.615, 7.294, 23.742], [1.41, 9.442, 19.605], [1.366, 4.448, 21.734], [9.987, 6.801, 18.289], [6.527, 8.306, 19.819], [3.129, 8.325, 19.753], [6.406, 6.784, 16.254], [10.096, 0.338, 20.082], [8.363, 4.449, 21.735], [8.365, 3.193, 23.317], [8.47, 2.473, 18.102], [10.115, 2.046, 23.742], [3.114, 7.293, 23.74], [4.865, 1.722, 21.927], [10.115, 7.296, 23.741], [6.815, 0.31, 19.668], [10.096, 5.555, 20.081], [4.553, 8.399, 14.365], [8.363, 9.698, 21.729], [10.164, 8.281, 19.767], [1.369, 2.841, 18.024], [1.519, 0.359, 18.125], [3.126, 0.352, 20.135], [8.364, 6.973, 21.926], [3.08, 3.088, 19.984], [3.029, 5.607, 20.052], [6.404, 1.69, 18.058], [4.819, 5.648, 18.235], [6.637, 5.574, 20.086], [10.252, 1.579, 18.479], [6.614, 0.608, 22.217], [1.396, 8.273, 17.882], [10.149, 3.048, 19.93], [10.114, 9.737, 23.683], [1.366, 8.444, 23.314], [4.864, 9.695, 21.732], [1.366, 1.725, 21.927], [8.403, 9.41, 19.527], [1.319, 4.267, 19.624], [4.866, 4.446, 21.732], [6.616, 2.044, 23.743], [6.616, 9.735, 23.688], [4.865, 8.441, 23.316], [9.479, 10.283, 17.582], [8.365, 1.724, 21.926], [3.114, 0.608, 22.218], [3.022, 6.818, 18.265], [1.364, 6.974, 21.925], [4.865, 9.448, 19.505], [10.114, 5.859, 22.218], [4.866, 3.193, 23.315], [9.041, 1.791, 14.734], [1.134, 5.275, 15.143], [4.763, 7.468, 15.987], [7.933, 8.502, 14.952], [10.106, 8.673, 12.645], [2.056, 5.55, 10.135], [0.171, 9.09, 16.639], [8.357, 5.455, 18.108], [5.628, 4.228, 15.571], [8.252, 8.019, 18.104], [3.227, 6.576, 16.252], [4.41, 0.676, 14.958], [6.646, 1.53, 16.182], [4.681, 0.39, 18.077]]}, "structure_after_r2SCAN": {"cell_angstrom": [10.5, 10.5, 29.0], "elements": "O O Si O O O O O O Si Si Si Si O O Si O Si O O O Si Si O O Si O O Si O O O O Si O Si Si O O Si O O O O O O O O Si O O O Si O O O O Si Si Si Si O Si Si O O O O O Si O O Hf O O Hf O Hf Hf O O O Hf Hf O O Hf O Hf O Hf O O O Hf O Hf O O O O O Hf O O O O O O O O O O O O O O O O Hf O O Hf Hf O O O Hf O O Hf Hf O O O Hf O O Hf Hf O Hf Hf Hf Rb Rb Ga Rb O Rb Ga O Rb O O Rb O O", "tags": "11001001010010001110111011101010100111100110100101100101011000010011101021212121212121112222221211111221222211121111211111121122221122221221212211111111111111", "positions_angstrom": [[0.683, 2.689, 13.076], [4.307, 8.427, 9.846], [0.344, 5.976, 6.183], [9.718, 9.804, 5.372], [4.918, 5.182, 10.186], [4.152, 6.838, 7.87], [7.251, 0.693, 5.256], [9.416, 2.406, 9.729], [0.529, 8.757, 7.49], [9.142, 8.676, 11.26], [0.458, 9.596, 8.862], [3.5, 6.407, 6.443], [5.232, 5.583, 11.788], [6.832, 5.11, 6.733], [0.654, 3.058, 7.915], [5.507, 4.121, 6.601], [6.92, 0.073, 9.674], [0.865, 9.294, 13.308], [7.854, 5.661, 9.096], [6.113, 8.684, 7.876], [1.36, 2.169, 10.53], [5.38, 3.714, 9.684], [8.001, 5.864, 10.719], [4.323, 5.068, 5.986], [1.171, 0.095, 12.34], [3.169, 9.408, 10.456], [5.325, 4.325, 12.684], [5.189, 3.599, 8.109], [0.411, 2.077, 9.234], [5.562, 2.706, 5.729], [6.686, 6.344, 11.516], [8.28, 10.356, 7.459], [7.796, 9.492, 11.764], [6.818, 10.139, 8.142], [4.544, 0.043, 5.34], [1.497, 1.717, 12.182], [4.203, 1.391, 11.236], [9.021, 7.098, 10.907], [1.92, 8.007, 13.331], [5.759, 1.071, 5.893], [3.595, 9.379, 7.49], [3.984, 6.627, 12.169], [4.371, 2.716, 10.384], [9.48, 6.137, 7.113], [3.148, 1.705, 12.414], [8.721, 3.647, 7.463], [3.735, 7.748, 5.481], [1.728, 9.045, 9.791], [0.486, 8.895, 5.856], [9.697, 9.353, 9.874], [8.64, 4.441, 11.286], [1.92, 6.02, 6.661], [4.563, 8.34, 8.294], [7.989, 1.652, 11.677], [1.916, 9.595, 5.411], [6.886, 3.2, 9.925], [0.292, 7.362, 5.287], [3.535, 7.956, 13.015], [7.061, 0.358, 11.252], [8.717, 0.44, 5.988], [3.476, 9.358, 5.862], [0.119, 4.393, 5.704], [10.071, 3.192, 6.698], [8.262, 2.951, 10.712], [9.642, 1.796, 5.986], [0.574, 0.648, 8.486], [3.532, 9.241, 12.01], [3.545, 0.419, 10.112], [5.584, 0.72, 11.827], [8.234, 5.179, 7.6], [0.584, 9.784, 14.8], [5.866, 0.78, 7.489], [6.59, 5.399, 21.779], [4.62, 2.433, 17.503], [4.841, 6.513, 21.488], [6.598, 6.363, 17.941], [6.588, 4.026, 23.251], [4.803, 3.785, 19.185], [1.342, 2.736, 22.879], [4.814, 7.736, 17.441], [3.092, 4.027, 23.25], [1.245, 5.204, 17.634], [8.341, 7.986, 22.875], [3.042, 1.233, 18.157], [1.343, 9.241, 21.292], [6.519, 2.664, 19.209], [8.333, 3.663, 19.164], [10.075, 7.133, 15.904], [3.09, 5.399, 21.776], [3.09, 9.276, 23.251], [10.091, 0.153, 21.775], [10.091, 4.029, 23.252], [3.091, 1.586, 23.306], [6.591, 6.836, 23.304], [1.416, 8.982, 19.207], [1.342, 3.99, 21.295], [9.958, 6.389, 17.826], [6.509, 7.854, 19.418], [3.128, 7.849, 19.358], [6.433, 6.39, 15.832], [10.085, -0.118, 19.667], [8.339, 3.991, 21.296], [8.341, 2.735, 22.879], [8.448, 2.059, 17.663], [10.091, 1.588, 23.303], [3.09, 6.835, 23.302], [4.841, 1.264, 21.488], [10.091, 6.839, 23.303], [6.802, -0.134, 19.249], [10.067, 5.116, 19.616], [4.54, 8.257, 14.214], [8.339, 9.24, 21.291], [10.16, 7.834, 19.306], [1.334, 2.388, 17.611], [1.454, -0.114, 17.673], [3.07, -0.11, 19.692], [8.34, 6.515, 21.487], [3.052, 2.633, 19.55], [2.999, 5.146, 19.591], [6.374, 1.226, 17.665], [4.806, 5.187, 17.783], [6.627, 5.115, 19.637], [10.21, 1.152, 18.096], [6.59, 0.15, 21.778], [1.446, 7.835, 17.476], [10.116, 2.606, 19.52], [10.09, 9.279, 23.245], [1.342, 7.986, 22.875], [4.84, 9.237, 21.294], [1.342, 1.267, 21.488], [8.389, 8.965, 19.125], [1.283, 3.837, 19.183], [4.842, 3.988, 21.293], [6.592, 1.586, 23.304], [6.591, 9.277, 23.25], [4.841, 7.983, 22.877], [9.379, 9.878, 17.221], [8.34, 1.267, 21.487], [3.09, 0.15, 21.779], [2.997, 6.371, 17.842], [1.34, 6.516, 21.486], [4.848, 8.986, 19.113], [10.09, 5.401, 21.779], [4.842, 2.735, 22.877], [9.035, 1.706, 14.712], [1.077, 5.061, 14.706], [4.788, 7.072, 15.642], [7.79, 8.568, 14.978], [10.059, 8.669, 12.569], [2.049, 5.27, 10.34], [0.234, 8.81, 16.357], [8.347, 5.015, 17.64], [5.632, 3.838, 15.258], [8.222, 7.575, 17.698], [3.237, 6.186, 15.8], [4.218, 0.435, 14.822], [6.63, 1.004, 15.784], [4.656, -0.067, 17.684]]}, "run_times": ["melt and quench of 2 cells with the learned potential PET-MAD, 64 runs (158 atoms): 2,617 to 5,335 s each on 4 vCPUs (AMD EPYC, Intel Xeon).", "r²SCAN relaxation, 125 runs (158 atoms): 124 to 1,173 s each on 16 vCPUs (AMD EPYC, Intel Xeon).", "HSE06 single point, 4 runs (158 atoms): 615 to 832 s each on 16 vCPUs (Intel Xeon)."]}